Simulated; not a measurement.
{"film": "amorphous SiO₂ with one OH group to six Si", "guest": "Cr", "method": "Plane-wave PAW DFT in our DFT code, at Γ, in fixed periodic cells with one added atom of the guest. Many starts were proposed by a learned potential, and r²SCAN found every structure here, with a cutoff of 330 eV, coarse grids and a held total spin. Energies are single points at those structures, with a free spin and the program's search for lower electronic states, in r²SCAN, r²SCAN+rVV10 and PBEsol at 570 eV, and in HSE06 and DD-PBE0 at 510 eV. (The cutoffs are smooth, and the program's warnings quote their upper ends, 10% higher.) Another method may prefer another site, spin or path than r²SCAN's. DD-PBE0 is PBE0 with 1/ε∞ of exact exchange, here 0.47. A full shell with a wide gap was tested for a magnetic state only in r²SCAN. There is no spin–orbit coupling, and no thermal or zero-point term. A cell's highest filled and lowest empty Kohn–Sham levels are given where they lie at the guest, shifted for its images, which can put them outside the gap.", "cells": "The film is modelled by 5 periodic cells, with no surface, which were chosen from 12 for a low energy and a wide gap. Each was built from chosen groups, with no dangling bond, by Wooten, Winer and Weaire's bond switching on our own rough springs, at a chosen 2.15 g/cm³, so its chemistry is assumed, and a deposited film has more defects. The learned potential PET-MAD-S 1.6 then relaxed each, with or without a brief anneal, and kept whichever of 60 or more local disturbances lowered it, and r²SCAN+rVV10 relaxed it to zero stress. This record uses 3 of them.", "check_against_measurements": "We found no measured energy of solution or charge level to check these against. Ten ions' bonds in silica, two silicate glasses and As₂Se₃ were a mean of 3.7% from those in X-ray absorption, and mostly too long, which missed our mark of 3%. The measured ions have compensating charges nearby, which these lack, and six are in a glass of another composition.", "known_errors": "Cells scatter by a median 0.14 eV, and in 10 trials another seed's first search moved the stablest energy by a mean of 0.15 eV (each about 6% of a typical one), and at worst by 0.65 eV. In cells four times as large, 9 energies at charge +1 moved by a mean of 0.02 eV (about 1%), 16 at +2 by 0.10 eV (2%), and 10 at higher charges by 0.25 eV (5%), and at worst by 0.53 eV. About a tenth of charged sites have a potential that is centred away from the guest, and can be further off. VASP's r²SCAN, at the same structures, differed from 21 energies of solution by a mean of 0.04 eV (1.5%). A search twice as hard found a site over 0.1 eV lower for 16 of 81 charges, and ended that much higher for 3. Real films have rarer and deeper sites, and other defects, than a few small cells do, and their density may differ.", "film_alone": {"atoms_in_a_cell": {"Si": 36, "O": 75, "H": 6}, "density_g_per_cm3": 2.2, "r²SCAN_permittivity_at_Γ_as_a_median_of_three_cells": {"static": 3.94, "optical": 2.13}, "gap_at_Γ_eV": {"r²SCAN": 6.36, "r²SCAN+rVV10": 6.23, "PBEsol": 5.64, "HSE06": 7.5, "DD-PBE0": 10.59}}, "definitions": "An energy of solution is that of moving one atom from its own crystal (antiferromagnetic bcc Cr, relaxed in each semilocal method on a dense mesh), or from the vacuum, to the lowest site found in a cell. Any electrons go to or from the middle of that method's gap. A real contact sets another Fermi level, and each eV higher adds the charge × 1 eV, so a negative energy needn't mean that the metal dissolves. A charge is the whole cell's, and needn't be the guest's oxidation state. Its images are corrected by Kumagai and Oba's scheme. Charges from 0 to +3 were tried. A learned potential relaxed over 100 starts in a cell, in its voids and its bonds, and at each charge r²SCAN relaxed the lowest few and some others. In cell 1 r²SCAN also started from low sites found there for Cr. The guest replaces no atom, so a slow reaction with the film could end lower. A charge has values only if r²SCAN leaves no loose electron, hole or spin in the film in at least half of the cells, though the film's own bonds may take up or give a pair of electrons. A level under 0 or over the gap lies in a band. Two of the film's atoms count as bonded up to 0.33 Å over their covalent radii's sum, unless both are Si, Ge, B or P and they share two or more N, O or C neighbours. A bond is listed as broken or made only if their distance also changes by over 0.5 Å, and a metal's contacts with metals, Si or Ge aren't listed.", "stablest_charge_at_mid-gap": {"r²SCAN": "+1", "r²SCAN+rVV10": "+1", "PBEsol": "+1", "HSE06": "+1", "DD-PBE0": "+2"}, "references'_moments_μB": {"the_free_atom": 6.0, "an_atom_of_its_crystal": {"r²SCAN": 2.4, "r²SCAN+rVV10": 2.4, "PBEsol": 0.0}}, "mean_charge_levels_over_the_valence_edge_eV": {"r²SCAN": {"+3/+2": -0.57, "+2/+1": 2.27, "+1/0": 3.24}, "r²SCAN+rVV10": {"+3/+2": -0.53, "+2/+1": 2.26, "+1/0": 3.24}, "PBEsol": {"+3/+2": -0.54, "+2/+1": 1.97, "+1/0": 2.93}, "HSE06": {"+3/+2": -0.18, "+2/+1": 3.4, "+1/0": 4.17}, "DD-PBE0": {"+3/+2": 1.21, "+2/+1": 5.61, "+1/0": 6.11}}, "methods_agree_on": {"the_stablest_charge": false, "the_sign_from_its_crystal": true, "the_sign_from_the_free_atom": true}, "by_charge": {"0": {"mean_from_its_crystal_eV": {"r²SCAN": 1.02, "r²SCAN+rVV10": 0.99, "PBEsol": 2.21}, "mean_from_the_free_atom_eV": {"r²SCAN": -2.47, "r²SCAN+rVV10": -2.76, "PBEsol": -2.54, "HSE06": -2.02, "DD-PBE0": -2.02}, "r²SCAN_lowest_sites": {"cell 1": {"from_its_crystal_eV": 0.36, "film's_bonds_changed": {"broken": {"O–H": 2}, "made": {"H–H": 1}}, "neighbours_Å": "O 1.89, O 1.91, O 2.13, O 2.22, O 2.59", "guest's_Bader_charge_e": 1.46, "cell's_moment_μB": 4.0, "guest's_Hirshfeld_moment_μB": 3.65, "highest_filled_level": {"over_the_film's_valence_edge_eV": 3.41, "share_on_the_guest": 0.82}, "lowest_empty_level": {"over_the_film's_valence_edge_eV": 5.88, "share_on_the_guest": 0.7}}, "cell 2": {"film's_bonds_changed": {"broken": {"O–H": 1}}, "neighbours_Å": "H 1.65, O 1.92, O 2.24, O 2.25", "guest's_Bader_charge_e": 1.26, "cell's_moment_μB": 4.0, "guest's_Hirshfeld_moment_μB": 3.79, "highest_filled_level": {"over_the_film's_valence_edge_eV": 3.44, "share_on_the_guest": 0.83}}, "cell 3": {"from_its_crystal_eV": 1.42, "film's_bonds_changed": {"broken": {"O–H": 1}, "made": {"Si–O": 1}}, "neighbours_Å": "H 1.65, O 2.03, O 2.19, O 2.23", "guest's_Bader_charge_e": 1.26, "cell's_moment_μB": 4.0, "guest's_Hirshfeld_moment_μB": 3.78, "highest_filled_level": {"over_the_film's_valence_edge_eV": 3.0, "share_on_the_guest": 0.86}, "lowest_empty_level": {"over_the_film's_valence_edge_eV": 5.73, "share_on_the_guest": 0.58}}}}, "+2": {"mean_from_its_crystal_eV": {"r²SCAN": 1.86, "r²SCAN+rVV10": 1.72, "PBEsol": 2.95}, "mean_from_the_free_atom_eV": {"r²SCAN": -1.63, "r²SCAN+rVV10": -2.03, "PBEsol": -1.79, "HSE06": -2.09, "DD-PBE0": -3.14}, "r²SCAN_lowest_sites": {"cell 1": {"from_its_crystal_eV": 1.52, "charge_correction_in_that_eV": 1.64, "film's_bonds_changed": "none", "neighbours_Å": "O 2.02, O 2.03, O 2.08, O 2.08, O 2.58", "guest's_Bader_charge_e": 1.54, "cell's_moment_μB": 4.0, "guest's_Hirshfeld_moment_μB": 3.69, "highest_filled_level": {"over_the_film's_valence_edge_eV": 0.46, "share_on_the_guest": 0.85}, "lowest_empty_level": {"over_the_film's_valence_edge_eV": 2.66, "share_on_the_guest": 0.78}}, "cell 2": {"charge_correction_in_that_eV": 1.64, "film's_bonds_changed": "none", "neighbours_Å": "O 2.04, O 2.13, O 2.18, O 2.20, O 2.28", "guest's_Bader_charge_e": 1.55, "cell's_moment_μB": 4.0, "guest's_Hirshfeld_moment_μB": 3.71, "highest_filled_level": {"over_the_film's_valence_edge_eV": 0.24, "share_on_the_guest": 0.84}, "lowest_empty_level": {"over_the_film's_valence_edge_eV": 1.98, "share_on_the_guest": 0.8}}, "cell 3": {"from_its_crystal_eV": 2.26, "charge_correction_in_that_eV": 1.71, "film's_bonds_changed": "none", "neighbours_Å": "O 2.04, O 2.08, O 2.10, O 2.54", "guest's_Bader_charge_e": 1.57, "cell's_moment_μB": 4.0, "guest's_Hirshfeld_moment_μB": 3.77, "highest_filled_level": {"over_the_film's_valence_edge_eV": -0.48, "share_on_the_guest": 0.86}, "lowest_empty_level": {"over_the_film's_valence_edge_eV": 0.96, "share_on_the_guest": 0.82}, "atoms_within_3.6_Å_of_the_guest_xyz": "O 0.86 -1.72 -0.67; O -0.55 1.99 -0.29; O 1.57 0.22 1.37; O -1.48 -0.91 1.86; H 1.55 1.01 1.95; H 0.82 -2.58 -0.22; O 2.03 -0.02 -2.10; Si 2.42 -1.37 -1.29; Si -1.56 2.26 -1.66; Si 0.31 3.23 0.51; Si 2.77 -0.97 1.55; O -2.06 -2.63 -0.18; O -2.81 1.29 -1.39; Si -1.89 -2.48 1.42; O 0.51 2.76 2.04; O 3.31 -1.16 0.03; O -0.86 1.71 -3.00"}}}, "+3": {"mean_from_its_crystal_eV": {"r²SCAN": 5.61, "r²SCAN+rVV10": 5.36, "PBEsol": 6.31}, "mean_from_the_free_atom_eV": {"r²SCAN": 2.12, "r²SCAN+rVV10": 1.62, "PBEsol": 1.57, "HSE06": 1.85, "DD-PBE0": 0.94}, "r²SCAN_lowest_sites": {"cell 1": {"from_its_crystal_eV": 4.99, "charge_correction_in_that_eV": 3.65, "film's_bonds_changed": "none", "guest's_Bader_charge_e": 1.96, "cell's_moment_μB": 3.0, "guest's_Hirshfeld_moment_μB": 2.78, "lowest_empty_level": {"over_the_film's_valence_edge_eV": -0.93, "share_on_the_guest": 0.76}}, "cell 2": {"charge_correction_in_that_eV": 3.68, "film's_bonds_changed": "none", "neighbours_Å": "O 1.99, O 2.00, O 2.00, O 2.06, O 2.11", "guest's_Bader_charge_e": 1.94, "cell's_moment_μB": 3.0, "guest's_Hirshfeld_moment_μB": 2.82, "lowest_empty_level": {"over_the_film's_valence_edge_eV": -1.23, "share_on_the_guest": 0.74}}, "cell 3": {"from_its_crystal_eV": 6.16, "charge_correction_in_that_eV": 3.73, "film's_bonds_changed": "none", "neighbours_Å": "O 2.01, O 2.02, O 2.05, O 2.06, O 2.09, O 2.24", "guest's_Bader_charge_e": 1.93, "cell's_moment_μB": 3.0, "guest's_Hirshfeld_moment_μB": 2.82, "lowest_empty_level": {"over_the_film's_valence_edge_eV": -0.87, "share_on_the_guest": 0.74}, "atoms_within_3.6_Å_of_the_guest_xyz": "O 1.46 -0.85 -1.08; O -1.61 0.95 0.75; O 0.80 -0.45 1.83; O -0.28 -2.04 -0.12; O 0.56 1.95 0.51; O -1.33 0.63 -1.69; H 0.62 0.24 2.50; H -0.93 -2.59 0.34; Si 1.37 -2.41 -0.39; Si -0.80 2.25 1.47; Si -2.54 1.18 -0.68; Si 1.84 -0.54 -2.74; O 2.19 -2.39 0.98; O 0.52 0.13 -3.34; Si 1.61 -1.88 2.41; Si 2.12 2.67 0.58; O -0.45 1.85 2.97; Si -0.79 1.07 -3.27"}}}}, "doubts": ["Some of these results are doubtful; see the notes after them."], "notes_on_the_results": {"doubts": ["At charge +1, the cells' sites rank quite differently in DD-PBE0 than in r²SCAN, so the mean there is probably too high, and its levels unsure."]}, "run_times": ["the guest's starting places, by geometry alone, 3 runs: 8 to 9 s each on 4 vCPUs (AMD EPYC, AMD EPYC 9755).", "relaxations with a learned potential, and not DFT, 24 runs (118 atoms): 7 to 39 s each on one shared H100.", "relaxations at each charge, in r²SCAN at the searches' cutoff, in our DFT code (118 atoms): 209 s on one H200.", "relaxations at each charge, in r²SCAN at the searches' cutoff, in our DFT code, 4 runs (118 atoms): 269 to 602 s each on 4 vCPUs (AMD EPYC 9755).", "relaxations of the film with the guest taken out, in r²SCAN at the searches' cutoff, in our DFT code, 4 runs (117 atoms): 370 to 948 s each on 4 vCPUs (AMD EPYC 9755).", "single points in r²SCAN, with the search for lower states, in our DFT code, 3 runs (117 atoms): 83 to 148 s each on 8 vCPUs (AMD EPYC 9755).", "single points in r²SCAN, then r²SCAN+rVV10, then PBEsol, with the search for lower states, in our DFT code, 15 runs (117 to 118 atoms): 43 to 316 s each on 8 vCPUs (AMD EPYC, AMD EPYC 9755, Intel Xeon).", "single points in HSE06, then DD-PBE0, with the search for lower states, in our DFT code, 3 runs (117 atoms): 13 to 15 s each on one H200.", "single points in HSE06, then DD-PBE0, with the search for lower states, in our DFT code, 12 runs (118 atoms): 30 to 48 s each on one H100.", "relaxations at each charge, in r²SCAN at the searches' cutoff, in our DFT code, 2 runs (118 atoms): 240 to 246 s each on one H100.", "the free atom in r²SCAN, in our DFT code (1 atoms): 26 s on 8 vCPUs (AMD EPYC).", "the free atom in r²SCAN+rVV10, in our DFT code (1 atoms): 35 s on 8 vCPUs (AMD EPYC).", "the free atom in PBEsol, in our DFT code (1 atoms): 19 s on 8 vCPUs (AMD EPYC).", "the free atom in HSE06, in our DFT code (1 atoms): 29 s on 8 vCPUs (AMD EPYC).", "the free atom in DD-PBE0, in our DFT code (1 atoms): 70 s on 8 vCPUs (AMD EPYC).", "the guest's own crystal, relaxed in r²SCAN, in our DFT code (2 atoms): 11 s on 8 vCPUs (AMD EPYC).", "the guest's own crystal, relaxed in r²SCAN+rVV10, in our DFT code (2 atoms): 11 s on 8 vCPUs (AMD EPYC).", "the guest's own crystal, relaxed in PBEsol, in our DFT code (2 atoms): 16 s on 8 vCPUs (AMD EPYC)."]}